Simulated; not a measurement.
{"formula": "Cu5Au", "space_group": "P4/mmm", "property": "relaxed structure and formation energy", "method": {"name": "r²SCAN", "program": "dft", "known_error": "On alloys and other crystals with few anions or none in our tests, it missed measured formation enthalpies by 0.05 eV per atom and volumes by 1.5% on average. Its competing phases and elements may have used any of our builds. Put on one zero, their energies agreed within 0.13 meV per atom in nine of ten, but about one magnetic run in fifty ended in another state."}, "notes": ["A learned potential took the relaxation's first steps, and DFT finished it. No distortion of lower symmetry was looked for, except any that an order of spins or orbitals brings, so the crystal may be unstable against one.", "The values with spin–orbit coupling rest on a further run, with no atom moved. All the others leave it out.", "The hull is built from a list of measured and predicted phases of these elements, in the same method. Most of those were relaxed by a learned potential and then loosely by DFT, which in a few left the potential's cell as it was.", "In our tests the cohesive energies of 22 transition metals missed by 0.4 eV per atom on average, and a compound carries its elements' errors in proportion.", "The states at the Fermi level are averaged over about 0.1 eV.", "A label such as Cu1 counts that element's sites, in the structure's order.", "The formation energy is relative to fcc Cu and fcc Au."], "values": {"formation_energy_eV_per_atom": 0.013, "energy_above_hull_meV_per_atom": 40, "cohesive_energy_eV_per_atom": 3.8, "band_gap_eV": 0.0, "states_at_fermi_level_per_eV_per_atom": 0.28, "unenhanced_sommerfeld_coefficient_mJ_per_K2_per_mol_of_atoms": 0.66, "density_g_per_cm3": 11.35, "volume_Å3_per_atom": 12.55, "magnetic_order": "none", "formation_energy_with_spin_orbit_eV_per_atom": 0.007, "band_gap_with_spin_orbit_eV": 0.0, "states_at_fermi_level_with_spin_orbit_per_eV_per_atom": 0.28, "dimensions_of_bonding": 3, "is_polar": false, "nearest_neighbours_Å": {"Cu–Cu": 2.49, "Au–Au": 2.7}, "neighbours": {"Cu1": "12 Cu (8 at 2.49 and 4 at 2.70 Å) [cuboctahedron]", "Cu2": "8 Cu (4 at 2.50 and 4 at 2.70 Å) and 4 Au at 2.73 Å [cuboctahedron]", "Cu3": "12 Cu (4 at 2.49, 4 at 2.50 and 4 at 2.70 Å) [cuboctahedron]", "Au": "4 Au at 2.70 Å and 8 Cu at 2.73 Å [cuboctahedron]"}, "lowest_mixture_of_other_formulas": [{"formula": "Cu3Au", "space_group": "Pm-3m", "share_of_atoms": 0.667, "formation_energy_eV_per_atom": -0.041, "structure_is_from": "the Materials Project"}, {"formula": "Cu", "share_of_atoms": 0.333}], "energy_above_that_mixture_meV_per_atom": 40}, "structure": {"cell": {"a": 2.704, "c": 10.299}, "sites": [["Cu", "1a", 0, 0, 0], ["Cu", "2g", 0, 0, 0.3107], ["Cu", "2h", 0.5, 0.5, 0.1546], ["Au", "1d", 0.5, 0.5, 0.5]], "relaxed_in": "r²SCAN", "before_relaxation": {"source": "a calculated one from the Alexandria database", "space_group": "P4/mmm", "cell": {"a": 2.733, "c": 10.509}, "sites": [["Cu", "1a", 0, 0, 0], ["Cu", "2g", 0, 0, 0.3117], ["Cu", "2h", 0.5, 0.5, 0.1554], ["Au", "1d", 0.5, 0.5, 0.5]]}}, "notes_on_the_results": {"notes": ["Another structure of this formula, one from Alexandria in space group Cmmm, lies 31 meV per atom below the crystal. That structure has a formation energy of −0.018 eV per atom and 12.5 Å³ per atom, and is listed with 6 atoms in its primitive cell. On its own mesh of k-points, that structure's gap is zero in r²SCAN.", "No lower state came from starting with parallel spins."]}, "run_times": {"relaxation_and_ground_state": ["The learned potential PET-MAD, first guess at the structure, which DFT may not use (6 atoms): 9 s on 4 vCPUs (AMD EPYC).", "r²SCAN single point, 5 runs (6 atoms): from 6 s to 20 s (both of those: 486 k-points, spin-polarised, light settings) on 4 vCPUs, summing to 54 s.", "r²SCAN relaxation (6 atoms, 484 k-points, 6 steps): 26 s on 4 vCPUs (Intel Xeon).", "r²SCAN relaxation (6 atoms, 1,176 k-points, 9 steps): 22 s on 16 vCPUs (Intel Xeon).", "r²SCAN single point with band energies (6 atoms, 600 k-points, bands at 275 k-points): 10 s on 4 vCPUs (AMD EPYC).", "r²SCAN single point with density of states (6 atoms, 363 k-points, 2,904-point k-mesh for the density of states): 23 s on 4 vCPUs (Intel Xeon).", "r²SCAN+SOC single point with density of states (6 atoms, 363 k-points, 2,904-point k-mesh for the density of states): 46 s on 16 vCPUs (Intel Xeon).", "Together these used 26 vCPU-minutes."]}}